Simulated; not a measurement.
{"formula": "Mg6Zn2Sn", "space_group": "Immm", "property": "Bader charges", "method": {"name": "r²SCAN, with Bader's analysis of the density", "program": "our DFT code", "known_error": "In our tests on over 100 crystals, our DFT code's and VASP's mean charges of an element differed by 0.01 e in the median, and by about 0.3 e at most, in perchlorates, where our DFT code's match a calculation with all the electrons."}, "notes": ["Sites are numbered by element in the order of the structure's list, and are given only where an element's atoms differ by 0.05 e or more.", "A Bader charge is not an oxidation state: in a salt it's usually smaller, and in an alloy it also counts how the atoms share the space.", "Our own script averages the atoms' charges, and gives any maximum of the density on a bond between two like atoms of a non-metal or metalloid to those atoms.", "Electrons between the atoms, as in an electride, count as an atom's unless the density has a maximum there.", "The values leave out spin–orbit coupling."], "values": {"mean_charges_e": {"Mg": 1.34, "Zn": -2.55, "Sn": -2.95}, "charges_of_unlike_sites_e": {"Mg1": 1.3, "Mg2": 1.32, "Mg3": 1.42, "Zn1": -2.36, "Zn2": -2.74, "Sn1": -2.13, "Sn2": -3.77}, "mean_basin_volumes_Å3": {"Mg": 9.4, "Zn": 38.9, "Sn": 54.2}}, "structure": {"cell": {"a": 8.603, "b": 8.934, "c": 9.812}, "sites": [["Mg", "8l", 0, 0.2062, 0.1743], ["Mg", "8m", 0.2918, 0, 0.2512], ["Mg", "8n", 0.3097, 0.2826, 0], ["Zn", "4e", 0.1512, 0, 0], ["Zn", "4i", 0, 0, 0.3754], ["Sn", "2b", 0, 0.5, 0.5], ["Sn", "2d", 0.5, 0, 0.5]], "relaxed_in": "r²SCAN", "starting_structure": "a calculated one from the Alexandria database"}, "ground_state": {"method": "r²SCAN", "program": "our DFT code", "energy_above_hull_meV_per_atom": 73, "magnetic_order": "none"}, "run_times": {"this_property": ["Our DFT code, r²SCAN single point with Bader charges (18 atoms, 256 k-points): 28 s on 16 vCPUs (Intel Xeon)."]}}